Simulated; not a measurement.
{"formula": "BaCu2GeS4", "space_group": "P3_121", "property": "Seebeck coefficient against doping and temperature", "of": {"carriers": "holes"}, "method": {"name": "Boltzmann equation at a constant relaxation time, on HSE06's bands with spin–orbit coupling, as our own script fitted them to its levels and r²SCAN's", "program": "The DFT code and BoltzTraP2 26.3.1", "known_error": "In our only tests with gaps over 1 eV in r²SCAN, on three oxides and TiCoSb, whose gaps reach 2.2 eV, it fell short of all 14 measured coefficients, typically by a third. Our checks add no k-points between the lines that a note describes, so a value can occasionally be off by several times what they show, above all where many bands cross near an edge, as in a supercell."}, "notes": ["Each mass is that of one parabolic band with as many holes and the same conductivity or Seebeck coefficient.", "The values without an axis are for grains of all orientations side by side.", "While one sign of carrier conducts, the coefficient depends on how the relaxation time changes with energy, and not on its length. The second set of values has scattering in proportion to the density of states, which in doped crystals missed measurements by more, nearly always falling short, and sometimes had the wrong sign.", "The highest power factor is sought among the dopings of 10¹⁷ to 10²¹ per cm³ that give the coefficient the carriers' own sign, and leave the Fermi level within 0.5 eV of the gap.", "Doping only moves the Fermi level in the static crystal's bands, which is crude at 10²¹ per cm³. Phonon drag and polarons are left out, and whether the crystal can be so doped or so heated isn't calculated.", "The remaining notes are on the crystal's structure and ground state.", "A measured crystal that otherwise matches it is reported with a distortion to a lower symmetry, which the calculated one lacks.", "r²SCAN puts Cu's and Ag's filled d levels too high, so such a compound's gap is typically 0.6 to 1.1 eV too narrow, and can close."], "structure": {"cell": {"a": 6.229, "c": 15.446}, "sites": [["Ba", "3a", 0.4318, 0, "1/3"], ["Cu", "6c", 0.0684, 0.4218, 0.4221], ["Ge", "3b", 0.2886, 0, "5/6"], ["S", "6c", 0.0461, 0.5306, 0.0528], ["S", "6c", 0.0944, 0.7632, 0.498]], "relaxed_in": "r²SCAN", "starting_structure": "a measured one from the Crystallography Open Database"}, "values": {"net_doping_per_cm3": [1e+18, 1e+19, 1e+20, 1e+21], "seebeck_coefficient_microvolt_per_K": {"300 K": [527, 330, 145, 47], "600 K": [617, 419, 227, 90], "900 K": [686, 488, 294, 131]}, "seebeck_coefficient_with_scattering_by_density_of_states_microvolt_per_K": {"300 K": [468, 276, 108, -28], "600 K": [556, 358, 166, -5], "900 K": [612, 414, 218, 37]}, "seebeck_coefficient_by_axis_microvolt_per_K": {"a": {"300 K": [527, 330, 143, 34], "600 K": [610, 413, 220, 76], "900 K": [674, 476, 282, 116]}, "c": {"300 K": [526, 332, 158, 105], "600 K": [663, 466, 280, 146], "900 K": [748, 550, 356, 186]}}, "conductivity_over_relaxation_time_1e18_per_ohm_m_s": {"300 K": [0.027, 0.27, 2.5, 14], "600 K": [0.021, 0.21, 2.0, 12], "900 K": [0.015, 0.15, 1.4, 9.8]}, "conductivity_over_relaxation_time_by_axis_1e18_per_ohm_m_s": {"a": {"300 K": [0.036, 0.36, 3.4, 17], "600 K": [0.028, 0.28, 2.6, 15], "900 K": [0.019, 0.19, 1.8, 12]}, "c": {"300 K": [0.008, 0.079, 0.75, 7.9], "600 K": [0.0075, 0.075, 0.74, 7.2], "900 K": [0.0068, 0.068, 0.67, 6.2]}}, "fermi_level_below_the_valence_band_top_eV": {"300 K": [-0.09, -0.03, 0.05, 0.22], "600 K": [-0.25, -0.13, 0.0, 0.18], "900 K": [-0.44, -0.26, -0.08, 0.14]}, "conductivity_mass_in_electron_masses": {"300 K": [1.1, 1.1, 1.1, 2.0], "600 K": [1.3, 1.3, 1.4, 2.3], "900 K": [1.9, 1.9, 2.0, 2.9]}, "seebeck_mass_in_electron_masses": {"300 K": [1.3, 1.3, 1.2, 1.6], "600 K": [1.3, 1.3, 1.3, 1.6], "900 K": [1.5, 1.5, 1.5, 1.7]}, "highest_power_factor_over_relaxation_time_1e10_W_per_m_K2_s": {"300 K": 5.4, "600 K": 11, "900 K": 18}, "doping_at_that_power_factor_per_cm3": {"300 K": 8e+19, "600 K": 3e+20, "900 K": 6e+20}, "seebeck_coefficient_at_that_power_factor_microvolt_per_K": {"300 K": 159, "600 K": 160, "900 K": 163}, "gap_of_these_bands_eV": 2.38}, "ground_state": {"method": "r²SCAN", "program": "dft", "energy_above_hull_meV_per_atom": 0, "magnetic_order": "none"}, "notes_on_the_results": {"notes": ["The bands are r²SCAN's, corrected by a fit to HSE06's own levels at 33 k-points. Near the edges the fit misses a point that is left out of it by about 6 meV, on average.", "The bands have a gap of 2.38 eV, against a gap of 1.43 eV in r²SCAN with spin–orbit coupling.", "The sums count the calculated bands' states within 1.2 eV of the band edges, with BoltzTraP2's limit on the Fermi function's argument (fd._FD_XMAX) set to 60. For the second set, our script finds the mean squared velocity at each energy in bins of 0.005 meV, on up to eight randomly shifted k-meshes.", "BoltzTraP2 interpolated the bands from 312 k-points that symmetry leaves distinct, and misses further points near the edges by about 1 meV. The crystal's lattice planes lie up to 15.4 Å apart, so each k-point near a band edge was put on a line of 16 across the zone, at right angles to those planes. As a check, the sums were repeated with lines of half as many, and with a Fourier series that is smoother from one line to the next, each time with other random shifts. That changes the given tables of Seebeck coefficients and conductivities by 5% or less, with a coefficient's size taken as at least 86 μV/K and at most 500.", "The remaining notes are on the crystal's structure and ground state.", "The crystal's relaxation began in space group P3_1 with 24 atoms in the primitive cell, and ended within 0.03 Å of the higher symmetry of space group P3_121."]}, "run_times": {"this_property": ["r²SCAN+SOC single point with band energies, 6 runs (24 atoms, 36 k-points): from 16 s (bands at 3 k-points) to 91 s (bands at 21 k-points) on 16 vCPUs, summing to 4.2 min.", "Gaussian-process model of a hybrid's correction to the bands, 3 runs: 2 s each on 4 vCPUs (AMD EPYC), summing to 6 s.", "HSE06+SOC single point with band energies, 5 runs (24 atoms, 9 k-points, bands at 6 k-points, light settings): 7.8 to 8.7 min each on 32 vCPUs (Intel Xeon), summing to 41 min.", "r²SCAN+SOC single point with band energies, 4 runs (24 atoms, 36 k-points): from 2.1 min to 13 min (both of those: bands at 59 k-points) on 16 vCPUs (Intel Xeon), summing to 26 min.", "BoltzTraP2, band interpolation and Boltzmann transport, 3 runs (24 atoms, 36 bands): from 38 s (160 irreducible k-points) to 52 s (312 irreducible k-points) on 4 vCPUs (AMD EPYC), summing to 2.2 min.", "Together these used 30 vCPU-hours."]}}